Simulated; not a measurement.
{"formula": "Pb4FeSb6S14", "space_group": "P2_1/c", "property": "relaxed structure and ground state", "method": {"name": "LAK", "program": "VASP 6.6.1", "in_general": "The crystal is relaxed with density functional theory in VASP, a plane-wave PAW code, using LAK, a meta-GGA functional, with spin. DFT starts from a learned potential's guess (PET-MAD or PET-OMat) where that lies near the starting structure, and from the starting structure too where the guess goes far. A few collinear magnetic orders are tried wherever a moment survives, and the relaxation keeps the starting symmetry unless such an order lowers it. All this is at 0 K, for perfectly ordered crystals, without zero-point energy, spin–orbit coupling, a Hubbard U or long-range dispersion forces. VASP gives the energies, forces and stresses, and our own optimiser moves the atoms and the cell, with the stress corrected for the finite cutoff.", "caveats": ["Spin–orbit coupling, which is left out, may narrow or close this gap. In our tests on 186 insulators with lead, pooled over methods from PBE and r²SCAN to hybrids and G₀W₀, it took 0.3 eV off the gap in the median, and up to 1.4."]}, "values": {"volume_Å3_per_atom": 27.53, "density_g_per_cm3": 4.98, "formation_energy_eV_per_atom": -0.476, "band_gap_eV": 0.97, "least_direct_gap_eV": 1.2, "magnetic_order": "antiferromagnetic", "net_spin_moment_μB_per_formula_unit": 0.0, "largest_atomic_spin_moment_μB": 3.47}, "structure": {"cell": {"a": 4.415, "b": 19.776, "c": 15.792, "beta": 93.38}, "sites": [["Pb", "4e", 0.0417, 0.1478, 0.174], ["Pb", "4e", 0.105, 0.2535, 0.4133], ["Fe", "2a", 0, 0, 0], ["Sb", "4e", 0.2596, 0.6602, 0.8842], ["Sb", "4e", 0.3018, 0.5609, 0.1072], ["Sb", "4e", 0.3452, 0.05, 0.813], ["S", "4e", 0.0156, 0.5976, 0.5898], ["S", "4e", 0.0504, 0.0085, 0.2918], ["S", "4e", 0.088, 0.11, 0.4981], ["S", "4e", 0.144, 0.2037, 0.7108], ["S", "4e", 0.3433, 0.7307, 0.461], ["S", "4e", 0.3799, 0.6658, 0.1902], ["S", "4e", 0.4224, 0.5486, 0.4058]], "relaxed_in": "LAK", "starting_structure": "a measured one from the Crystallography Open Database", "before_relaxation": {"space_group": "P2_1/c", "cell": {"a": 4.024, "b": 19.074, "c": 15.737, "beta": 91.89}, "sites": [["Pb", "4e", 0.0362, 0.1406, 0.1823], ["Pb", "4e", 0.0585, 0.2398, 0.4253], ["Fe", "2a", 0, 0, 0], ["Sb", "4e", 0.3814, 0.6591, 0.87], ["Sb", "4e", 0.3819, 0.5488, 0.1042], ["Sb", "4e", 0.4109, 0.0633, 0.8198], ["S", "4e", 0.0126, 0.6063, 0.5812], ["S", "4e", 0.031, 0.0038, 0.2859], ["S", "4e", 0.0452, 0.1021, 0.503], ["S", "4e", 0.077, 0.2036, 0.7243], ["S", "4e", 0.4301, 0.7309, 0.4479], ["S", "4e", 0.4492, 0.6591, 0.1826], ["S", "4e", 0.4767, 0.5437, 0.4042]]}}, "measured": ["Measured at an unlisted temperature: a = 4.024 Å, b = 19.074 Å, c = 15.737 Å and β = 91.89° (Léone et al., Solid State Sciences, 2003; COD 9012800). The relaxed volume is 14.0% larger. In the measured cell, the relaxed fractional coordinates put the farthest atom 0.55 Å from its measured place."], "notes_on_the_results": {"notes": ["Relaxed Pb₄FeSb₆S₁₄: space group P2_1/c, 50 atoms in the primitive cell, 27.53 Å³ per atom, 4.98 g/cm³", "Neighbours: Pb1 and Pb2 have 7 S at 2.90 to 3.37 Å [more S from 3.91 Å]. Fe has 6 S (2 at 2.39, 2 at 2.63 and 2 at 3.03 Å) [FeS₆ octahedron, uneven bonds, angles 78 to 102°]. Sb1 and Sb3 have 4 S (3 at 2.42 to 2.67 and 1 at 3.22 to 3.27 Å) [SbS₃ trigonal pyramid; 1 more S at 3.42 to 3.48 Å]. Sb2 has 3 S (1 at 2.47 and 2 at 2.52 Å) [SbS₃ trigonal pyramid]. S1 has 1 Fe at 2.39 Å, 2 Sb at 2.46 and 3.27 Å and 1 Pb at 2.99 Å. S2 and S3 have 2 Sb at 2.52 to 2.67 Å (100 to 102° apart) and 1 Pb at 3.14 to 3.32 Å. S4 has 2 Sb at 2.42 and 3.22 Å and 2 Pb at 3.02 and 3.32 Å. S5 has 1 Sb at 2.49 Å and 3 Pb (1 at 2.90, 1 at 3.07 and 1 at 3.12 Å). S6 has 1 Sb at 2.47 Å and 4 Pb at 2.94 to 3.36 Å. S7 has 1 Sb at 2.45 Å, 2 Fe at 2.63 and 3.03 Å and 2 Pb at 3.05 and 3.37 Å. The shortest Fe–Sb distance is 3.54 Å and Sb–Sb 3.92 Å.", "DFT ends in this structure both from the starting structure and from a learned potential's guess.", "Formation energy: −0.476 eV per atom, from fcc Pb (space group Fm-3m), ferromagnetic bcc Fe (space group Im-3m), rhombohedral Sb (space group R-3m) and orthorhombic S₈ (space group Fddd).", "Magnetism: undecided, since a doubled cell would be over our limit of 80 atoms, and so spins that are one cell apart couldn't be opposed, as in Fe–Fe pairs at 4.42 Å. The results here are for the lowest order that was found without doubling the cell, which is antiferromagnetic, with no net moment. There too, the lowest states are too close to rank with confidence. Spins are parallel out to 8.83 Å, and opposed in all of the Fe–Fe pairs at 12.65 Å and in 2/3 at 13.25 Å. The spins form alternating (010) layers, 9.9 Å apart. The moments within atomic spheres, whose radii are about 0.4 of each atom's shortest bond and so grow with it, are Fe ±3.47, S1 ±0.04, S7 ±0.05 μB.", "This is the lowest state found from three collinear starts (one more did not converge). On the structure relaxed from parallel spins, rougher runs with fewer k-points give the states these energies in meV per Fe, by the share of Fe–Fe pairs that are opposed: this order (all at 12.65 Å), −0.4; parallel, 0; no moments, +1873. With each relaxed and with the full k-points, this state lies 0.3 meV per Fe below parallel spins.", "Band gap (LAK): 0.97 eV, indirect, from a point near k = (0.36, 0.44, −0.28) to the zone-boundary point k = (0, 0, 0.5). The least direct gap is 1.20 eV, at a point near k = (0.33, 0.44, 0.11). Spin–orbit coupling, which is left out, may narrow or close this gap. In our tests on 186 insulators with lead, pooled over methods from PBE and r²SCAN to hybrids and G₀W₀, it took 0.3 eV off the gap in the median, and up to 1.4. Here k is in the reciprocal axes of the conventional cell."]}, "run_times": {"this_calculation": ["The learned potential PET-OMat, first guess at the structure, which DFT may not use (50 atoms): 16 s on 4 vCPUs (AMD EPYC).", "VASP, LAK single point, 5 runs (50 atoms, light settings): from 28 min (8 k-points) to 86 min (6 k-points, spin-polarised) on 16 vCPUs, summing to 4.3 h.", "VASP, LAK single point, 2 runs (50 atoms, 32 k-points, spin-polarised): 4.5 to 5.2 h each on 32 vCPUs (AMD EPYC).", "The learned potential PET-OMat, finite-difference Hessian to precondition DFT's relaxation, 6 runs (50 atoms): 13 to 20 s each on 4 vCPUs, summing to 98 s.", "VASP, LAK relaxation, 6 runs (50 atoms, spin-polarised): from 3.4 h (4 k-points, 3 steps) to 7.9 h (10 k-points, 15 steps) on 32 vCPUs (AMD EPYC), summing to 32 h.", "VASP, LAK single point, unfinished (50 atoms, 20 k-points, spin-polarised, light settings): 6.0 h on 16 vCPUs (AMD EPYC).", "VASP, LAK single point with band energies (50 atoms, 16 k-points, bands at 196 k-points, spin-polarised): 7.9 h on 32 vCPUs (AMD EPYC).", "Together these used 1754 vCPU-hours."]}}